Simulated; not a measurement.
{"formula": "TlCaYCl6", "space_group": "P-31c", "property": "electric field gradients and quadrupole couplings", "method": {"name": "r²SCAN+rVV10", "program": "dft", "known_error": "In our tests on 74 crystals, 83 quadrupole couplings of various elements lay typically 10% from the measured ones, and within 25% four times in five, though small ones can be far off."}, "notes": ["The gradients are for atoms at rest. Vzz is the tensor's principal value of largest size. A coupling is the size of eQVzz/h, for the isotope's tabulated quadrupole moment Q (Stone, IAEA, INDC(NDS)-0833, 2021).", "Spin–orbit coupling is left out, which can move the gradients at and beside Tl. In our tests it moved some heavy elements' by next to nothing, and Bi's in Bi₂Se₃ by over half.", "We haven't compared a gradient at Tl with measurement, so the known error doesn't cover it.", "The remaining notes are on the crystal's structure and ground state.", "The gap of a halide in r²SCAN+rVV10 is typically 25 to 35% too narrow, by our tests.", "With spin–orbit coupling a gap in r²SCAN+rVV10 is usually too narrow, so it needn't be nearer the real one than the gap without."], "structure": {"cell": {"a": 7.049, "c": 13.016}, "sites": [["Tl", "2b", 0, 0, 0], ["Ca", "2c", "1/3", "2/3", 0.25], ["Y", "2d", "2/3", "1/3", 0.25], ["Cl", "12i", 0.0091, 0.3795, 0.6339]], "relaxed_in": "r²SCAN+rVV10", "starting_structure": "a calculated one from the Alexandria database"}, "values": {"sites": {"Tl": {"Vzz_1e21_V_per_m2": 0.76, "asymmetry": 0.0}, "Ca": {"Vzz_1e21_V_per_m2": 0.35, "asymmetry": 0.0, "isotope": "43Ca", "quadrupole_coupling_size_MHz": 0.35, "highest_NQR_line_MHz": 0.075}, "Y": {"Vzz_1e21_V_per_m2": 0.179, "asymmetry": 0.0}, "Cl": {"Vzz_1e21_V_per_m2": -3.41, "asymmetry": 0.68, "Vzz_axis": "at 83° to its shortest bond (to Y)", "isotope": "35Cl", "quadrupole_coupling_size_MHz": 6.75, "highest_NQR_line_MHz": 3.62}}}, "ground_state": {"method": "r²SCAN+rVV10", "program": "dft", "energy_above_hull_meV_per_atom": 33, "magnetic_order": "none"}, "notes_on_the_results": {"notes": ["By Löwdin's projections, Cl's p orbital along the axis of Vzz holds 1.88 electrons, and the two across it 1.81 each on average. These counts move charge from anions to cations, so they compare only between sites with like neighbours, and to about 0.03 electron. In our tests an imbalance of under 0.2 electron followed the gradient poorly."]}, "run_times": {"this_property": ["r²SCAN+rVV10 single point with electric field gradients (18 atoms, 75 k-points): 27 s on 4 vCPUs (Intel Xeon).", "r²SCAN+rVV10 single point (18 atoms, 75 k-points): 41 s on 4 vCPUs (Intel Xeon).", "Together these used 4.5 vCPU-minutes."]}}